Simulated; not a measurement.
{"reaction": "Mg(NH2)2 → Mg(NH2) + NH2", "what": "Loss of NH2 from diamidomagnesium as a radical, in the gas", "ligands": {"NH2": "amido"}, "about": "Each species is calculated as one uncharged molecule in vacuum, in its lowest form found, whatever its form in a real solid, liquid or vapour. Molecules are chosen to fill series, and some have never been made.", "series": ["Loss of NH2 from M(NH2)2 as a radical, in the gas", "Loss of X from MgX2 as a radical, in the gas", "Loss of NH2 from Mg(NH2)Z as a radical, in the gas"], "method": {"program": "The DFT code, in Gaussian basis sets, with all electrons and scalar relativity (X2C).", "structures": "Shapes, conformers and spins were searched with the learned potential OrbMol-v2. The lowest few of each spin were then relaxed in PBE0-D3(BJ), which also gave the harmonic vibrations. That used x2c-TZVPPall on C and H, and the energies' basis on other atoms.", "energies": "Single points on those structures, each with a search for lower electronic states, in x2c-TZVPPall (quadruple zeta from K on) with added diffuse functions, and with no counterpoise correction. Open shells are unrestricted, and so is a singlet where that lowers it. Each species has the spin that is lowest in ωB97M-V, which is the main method. ωB97M(2) is a double hybrid.", "CCSD(T)": "On restricted Hartree–Fock orbitals, in x2c-TZVPPall, plus MP2's change on going to x2c-QZVPPall with added diffuse functions. Hf to Hg instead have cc-pwCVTZ-PP and cc-pwCVQZ-PP, with core potentials. The valence is correlated, with any shells just under it, and the rest is frozen. It isn't extrapolated to a complete basis.", "thermal_terms": "An ideal gas at 1 bar, of rigid rotors with PBE0-D3(BJ)'s unscaled harmonic vibrations. The entropy of modes under about 100 cm⁻¹ is damped by Grimme's formula. Only one conformer counts, so entropies and free energies of floppy molecules are rough. All the methods share these terms, and the spin–orbit shift.", "charges_and_bond_orders": "Intrinsic charges and spin populations come from the DFT code's own form of intrinsic atomic orbitals, and bond orders are Wiberg–Mayer indices in similar orbitals.", "spin_orbit_coupling": "Only degenerate radicals' first-order lowering is counted, from their PBE0 orbitals, or for a free atom from the DFT code's built-in PBE atom."}, "check_against_measurements": "This reaction counts as unchecked, as the check had too few cases like it. On 36 measured main-group bond enthalpies (nearly all to H, halogens or alkyls, and none of them to Ga or In), ωB97M-V is off by a mean of 10 kJ/mol (3.1%), and passes the marks that were set beforehand.", "check_of_the_search": "Of 139 random reactions that were searched again, with 2.5 times the effort and other random starts, 0 of 263 species and 2 of 32 saddles came out over 4 kJ/mol lower. The largest fall in a barrier was 41 kJ/mol (13%). The reaction enthalpies moved by a mean of 0.1 kJ/mol (0.04%). That leaves out 1 whose repeat hadn't ended.", "products_less_reactants": {"enthalpy_at_298_K_kJ_per_mol": {"ωB97M-V": 359.8, "PBE0-D3(BJ)": 331.8, "r²SCAN-D4": 328.0, "ωB97M(2)": 344.4, "CCSD(T)": 352.3}, "agreement": "The 5 values agree on its sign. They span 32 kJ/mol, or 9% of ωB97M-V's.", "its_parts_kJ_per_mol": {"ωB97M-V electronic energy": 371.7, "spin–orbit shift": 0.0, "PBE0-D3(BJ) zero-point energy": -14.9, "heating to 298 K": 3.1}, "PBE0-D3(BJ)_entropy_at_298_K_J_per_mol_K": 147, "ωB97M-V_Gibbs_energy_at_1_bar_kJ_per_mol": {"298 K": 316, "500 K": 286, "700 K": 257}, "D3(BJ)_dispersion's_part_of_PBE0's_value_kJ_per_mol": 1.9}, "the_broken_bond_in_PBE0-D3(BJ)": {"ligand": "NH2", "distances_Å": {"Mg–N": 1.887}, "bond_order": 0.43, "relaxed_force_constant_N_per_m": 275, "ligand's_intrinsic_charge_e": -0.81, "ligand's_Bader_charge_e": -0.85, "electronic_energy_to_part_the_unrelaxed_fragments_kJ_per_mol": 344, "their_relaxation_afterwards_kJ_per_mol": {"the rest": 0, "the ligand": -2}}, "ceilings_on_the_rate": {"method": "A rough ceiling, as no path was searched: the equilibrium constant, times the rate at which the two products would rejoin if every collision of hard spheres 5 Å across did so, and at most kT/h. A barrier to rejoining, a change of spin or the need to line up makes the real rate lower, perhaps by powers of ten. It's the forward rate alone, in the high-pressure limit, so a small molecule at a reactor's pressure can be far slower, and a surface far faster. The rates aren't checked against measurements, and an error of 10 kJ/mol changes one 8-fold at 300 °C. The methods share their entropies, whose error can be tenfold too, and isn't in the spread.", "200 °C": {"log10_of_the_rate_per_s": {"ωB97M-V": -21.9, "PBE0-D3(BJ)": -18.9, "r²SCAN-D4": -18.4, "ωB97M(2)": -20.3, "CCSD(T)": -21.1}, "spread_across_methods_in_powers_of_ten": 3.5, "in_ωB97M-V": {"set_by": "the products' parting", "ΔH_kJ_per_mol": 358, "log10_of_the_prefactor_of_exp(−ΔH/RT)_per_s": 17.6}}, "300 °C": {"log10_of_the_rate_per_s": {"ωB97M-V": -15.1, "PBE0-D3(BJ)": -12.5, "r²SCAN-D4": -12.2, "ωB97M(2)": -13.7, "CCSD(T)": -14.4}, "spread_across_methods_in_powers_of_ten": 2.9, "in_ωB97M-V": {"set_by": "the products' parting", "ΔH_kJ_per_mol": 357, "log10_of_the_prefactor_of_exp(−ΔH/RT)_per_s": 17.5}}, "400 °C": {"log10_of_the_rate_per_s": {"ωB97M-V": -10.3, "PBE0-D3(BJ)": -8.1, "r²SCAN-D4": -7.8, "ωB97M(2)": -9.1, "CCSD(T)": -9.7}, "spread_across_methods_in_powers_of_ten": 2.5, "in_ωB97M-V": {"set_by": "the products' parting", "ΔH_kJ_per_mol": 356, "log10_of_the_prefactor_of_exp(−ΔH/RT)_per_s": 17.3}}}, "species": [{"species": "Mg(NH2)2", "name": "diamidomagnesium", "formula": "H4MgN2", "spin": "singlet", "starts_relaxed": {"by the learned potential": 32, "by DFT, until clearly higher": 3}, "in_PBE0-D3(BJ)": {"bonds_to_the_centre": [{"ligand": "NH2", "count": 2, "distances_Å": {"Mg–N": 1.886}, "bond_order": 0.43, "relaxed_force_constant_N_per_m": 275, "ligand's_intrinsic_charge_e": -0.81}], "angles_degrees": {"N–Mg–N": [180]}, "centre's_charge_e": {"intrinsic": 1.63, "Bader": 1.7}, "dipole_moment_D": 0.01, "highest_filled_level_eV": -6.28, "orbital_gap_eV": 5.32, "zero_point_energy_kJ_per_mol": 125.9, "entropy_at_298_K_J_per_mol_K": 295, "strongest_harmonic_infrared_bands_[cm⁻¹,km/mol]": [[137, 83], [287, 209], [522, 121], [811, 168], [1554, 35]], "atoms_Å": "Mg 0.000 0.000 0.000; N 1.658 -0.807 0.398; H 2.537 -0.334 0.541; H 1.834 -1.793 0.517; N -1.657 0.810 -0.397; H -2.029 1.000 -1.315; H -2.341 1.135 0.268"}}, {"species": "Mg(NH2)", "name": "amidomagnesium", "formula": "H2MgN", "spin": "doublet", "⟨S²⟩_in_ωB97M-V": 0.751, "starts_relaxed": {"by the learned potential": 16, "by DFT, until clearly higher": 3}, "in_PBE0-D3(BJ)": {"bonds_to_the_centre": [{"ligand": "NH2", "count": 1, "distances_Å": {"Mg–N": 1.899}, "bond_order": 0.41, "relaxed_force_constant_N_per_m": 252, "ligand's_intrinsic_charge_e": -0.88}], "centre's_charge_e": {"intrinsic": 0.88, "Bader": 0.86}, "centre's_intrinsic_spin_population": 0.88, "dipole_moment_D": 1.0, "highest_filled_level_eV": -5.15, "orbital_gap_eV": 2.94, "zero_point_energy_kJ_per_mol": 60.5, "entropy_at_298_K_J_per_mol_K": 248, "strongest_harmonic_infrared_bands_[cm⁻¹,km/mol]": [[220, 115], [467, 5], [668, 77], [1538, 12], [3657, 8]], "atoms_Å": "Mg 0.000 0.000 0.000; N -0.533 0.883 -1.594; H -0.250 0.646 -2.534; H -1.154 1.676 -1.662"}}, {"species": "NH2", "name": "aminyl radical", "formula": "H2N", "smiles": "[NH2]", "spin": "doublet", "⟨S²⟩_in_ωB97M-V": 0.753}], "run_times": ["search over shapes, conformers and spins, with the learned potential OrbMol-v2, 3 runs (3 to 7 atoms): 13 to 30 s each on 4 vCPUs (AMD EPYC).", "PBE0-D3(BJ) relaxations and vibrations, in the DFT code, 3 runs (3 to 7 atoms): 11 to 69 s each on 4 vCPUs (AMD EPYC).", "single points in four functionals, with PBE0's charges and bond orders, in the DFT code, 3 runs (3 to 7 atoms): 13 to 47 s each on 4 vCPUs (AMD EPYC).", "CCSD(T) in a triple-zeta basis, and MP2 in a quadruple-zeta one, in the DFT code (7 atoms): 13 s on 8 vCPUs (AMD EPYC).", "CCSD(T) in a triple-zeta basis, and MP2 in a quadruple-zeta one, in the DFT code, 2 runs (3 to 4 atoms): 6 to 20 s each on 4 vCPUs (AMD EPYC).", "PBE0-D3(BJ) single points of the two unrelaxed fragments, in the DFT code (4 atoms): 6 s on 4 vCPUs (AMD EPYC)."]}